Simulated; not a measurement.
{"formula": "Ti3PdIn4", "space_group": "P4/mmm", "property": "plasma frequency and Fermi velocity", "method": {"name": "r²SCAN", "program": "The DFT code and BoltzTraP2 26.3.1", "known_error": "In our tests on 28 metals, its plasma frequencies missed the measured ones by 13% in the median and were mostly too high, most of all in the magnets Fe and FeSn, at 1.7 and 2.6 times the measured."}, "notes": ["BoltzTraP2 interpolated the bands from 456 irreducible k-points. The sums over the Fermi surface are at 300 K, without spin–orbit coupling. The plasma frequency is Drude's, unscreened. All electrons are taken to have one mean free path λ, which isn't calculated. Correlations that make electrons heavier are left out.", "These are the figures of the magnetic order that is given, and can change much with that order.", "The remaining notes are on the crystal's structure and ground state.", "r²SCAN can give a metal moments that are too large, or that the real one lacks, and can choose the wrong order."], "structure": {"cell": {"a": 3.04, "c": 16.239}, "sites": [["Ti", "1a", 0, 0, 0], ["Ti", "2g", 0, 0, 0.2605], ["Pd", "1b", 0, 0, 0.5], ["In", "2h", 0.5, 0.5, 0.1299], ["In", "2h", 0.5, 0.5, 0.387]], "relaxed_in": "r²SCAN", "starting_structure": "a calculated one from the Alexandria database"}, "values": {"plasma_frequency_eV": 3.02, "rms_fermi_velocity_1e5_m_per_s": 3.52, "resistivity_times_mean_free_path_1e-16_ohm_m2": 20.2, "lowest_plasma_frequency_eV": 2.7, "highest_plasma_frequency_eV": 3.16, "resistivity_times_mean_free_path_along_best_axis_1e-16_ohm_m2": 18.1, "resistivity_times_mean_free_path_along_worst_axis_1e-16_ohm_m2": 26.4}, "ground_state": {"method": "r²SCAN", "program": "dft", "energy_above_hull_meV_per_atom": 27, "magnetic_order": "antiferromagnetic"}, "notes_on_the_results": {"notes": ["The plasma frequency is 3.16 eV in the ab plane and 2.70 along c, with a root mean square of 3.02. On their own k-mesh, these sums have 0.53 states per eV and atom at the Fermi level.", "The resistivity times λ is 18.1 × 10⁻¹⁶ Ω m² in the ab plane and 26.4 along c, with a harmonic mean of 20.2."]}, "run_times": {"this_property": ["r²SCAN single point with band energies, 7 runs (16 atoms, 288 k-points, spin-polarised): from 23 s (bands at 35 k-points) to 2.2 min (bands at 320 k-points) on 16 vCPUs, summing to 8.9 min.", "BoltzTraP2, band interpolation and Boltzmann transport, 4 runs (16 atoms, 20 bands): from 4 s (72 irreducible k-points) to 7 s (456 irreducible k-points) on 4 vCPUs, summing to 21 s.", "Together these used 2.4 vCPU-hours."]}}